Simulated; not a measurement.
{"formula": "In8As7P", "space_group": "F-43m", "property": "barrier to an ion's migration", "of": {"ion": "In", "charge": 3, "mechanism": "interstitial", "path": "the easiest"}, "method": {"name": "HSE06 in a supercell, on paths from nudged elastic bands in the learned potential PET-MAD", "program": "The DFT code, with UPET 0.3.1 and ASE 3.30 for the paths", "known_error": "In our tests on 21 barriers of charged defects in insulators, nearly all of them vacancies, HSE06 missed the measured one by 0.16 eV on average and was too low in 17, where r²SCAN missed by 0.13 eV; none of those had a charge of over 2, for which supercells err more."}, "notes": ["Those differ slightly, which adds to the error of any difference between the runs, and can by itself fail a check.", "The barrier is the least energy, above the lowest form of one isolated interstitial, at which the hops that were found join into an endless path. The energy to make the interstitial, its binding to other defects, and zero-point motion are left out.", "The potential's own values, the hops' lengths and the size corrections come from structures that the learned potential PET-MAD relaxed and DFT didn't. The potential was trained on r²SCAN, and has no notion of charge.", "Each energy has its own size correction, for the strain between the defect and its periodic copies, which the potential finds in a cell of 256 atoms.", "HSE06 samples the supercell's whole zone with a mesh of 4 k-points.", "Fixed settings of the search for hops, unless a run says otherwise: BFGS relaxes the defect's forms to 0.015 eV/Å or for 150 steps, whichever comes first. A band starts with 5 to 9 images between its ends, and has springs of 1 eV/Å² and the improved tangent. FIRE moves it to 0.3 eV/Å or for 25 steps, and then, with its top image climbing and looser limits for the others, to 0.04 eV/Å or for 80 steps. A band that passes a resting place is split there. A top image that hasn't settled is then moved on its own, by BFGS. A hop is given up if its ends relax to other places, if over 0.12 eV/Å is left on its top image, or if an atom jumps over 2.2 Å between images. In a larger cell BFGS relaxes each form and saddle to 0.01 eV/Å or for 110 steps, with a saddle kept from moving along its band. Any band still running 120 minutes into the search is stopped, and so is any relaxation at 180 minutes.", "Fixed settings of DFT's correction of a hop: it takes up to 10 quasi-Newton steps, which start from the potential's force constants and move no atom over 0.2 Å. They end once the next is predicted to change the energy by under 0.02 eV, or 0.06 after the last that is allowed, and that change is added. A saddle whose first forces reach 0.15 eV/Å (rms) is also tested by a step off it, if any step is left. HSE06 takes its own such steps after the semilocal functional's, from that one's geometry and force constants wherever it has settled the cell."], "caution": "Some of these results are doubtful; see the notes after them.", "values": {"barrier_eV": 0.93, "path_crosses_the_crystal": "in all three directions", "hops_calculated_in_DFT": [{"between": "form A and form C", "length_Å": 2.61, "direction": "along ⟨111⟩", "saddle_above_the_lowest_form_eV": 0.79}, {"between": "form B and form D", "length_Å": 2.64, "direction": "along ⟨111⟩", "saddle_above_the_lowest_form_eV": 0.79}, {"between": "form A and form A", "length_Å": 4.3, "direction": "along ⟨110⟩", "saddle_above_the_lowest_form_eV": 0.93}, {"between": "form B and form B", "length_Å": 4.26, "direction": "along ⟨110⟩", "saddle_above_the_lowest_form_eV": 1.02}, {"between": "form A and form B", "length_Å": 4.28, "direction": "along ⟨110⟩", "saddle_above_the_lowest_form_eV": 1.02}, {"between": "form A and form B", "atoms_move_by_Å": [3.05, 2.99], "saddle_above_the_lowest_form_eV": 1.06}], "energy_above_the_lowest_form_eV": {"form A": 0.0, "form B": 0.14}, "neighbours_of_the_moving_ion": {"at_the_limiting_saddle": "3 As at 2.66 Å, 2 more As at 3.49 Å and 1 P at 3.58 Å", "nearest_other_atom_there": "In at 2.91 Å", "nearest_As_there_had_they_not_moved": "2.62 to 2.68 Å"}, "size_correction_in_the_barrier_eV": 0.01, "by_the_learned_potential_alone": {"barrier_eV": 0.96, "energies_along_the_limiting_hop_without_size_correction_eV": [0.0, 0.45, 0.95, 0.72, 0.39, 0.32, 0.39, 0.71, 0.95, 0.45, 0.0], "limiting_hop_bows_by_Å": 1.4}}, "structure": {"cell": {"a": 12.114}, "sites": [["In", "16e", 0.1251, 0.1251, 0.1251], ["In", "16e", 0.6228, 0.6228, 0.6228], ["As", "4a", 0, 0, 0], ["As", "24g", 0.5004, 0.25, 0.25], ["P", "4b", 0.5, 0.5, 0.5]], "relaxed_in": "r²SCAN+rVV10", "starting_structure": "an ordered model of a disordered alloy, made by putting other elements into a structure from the Materials Project or the Crystallography Open Database and relaxing it with the learned potential PET-OMat"}, "ground_state": {"method": "r²SCAN+rVV10", "program": "dft", "energy_above_hull_meV_per_atom": 2, "magnetic_order": "none"}, "notes_on_the_results": {"notes": ["The supercell has 64 atoms and repeats every 12.1 Å, with the crystal's lattice held. The interstitial is made by adding In³⁺, against a uniform background charge, so no polaron goes with it. A real interstitial may take a lower charge than that. The lattice is r²SCAN+rVV10's, and HSE06's own could give another barrier. Nothing is added to HSE06 for the dispersion forces that the ground state's method has. The potential has no notion of charge, so its own energies may be those of another charge.", "As the potential relaxes it, without DFT, the interstitial can rest in several forms. Form A is at (0.13, 0.37, 0.63), with 4 As at 2.69 Å and 6 In at 3.20 Å. Form B, which is 0.11 eV higher, is at (0.12, 0.12, 0.38), with 1 P at 2.65 Å and 3 As at 2.70 Å. Form C, which is 0.23 eV higher, is at (0.25, 0.25, 0.75), with 4 In at 2.90 Å and 6 As at 3.06 Å. Form D, which is 0.32 eV higher, is at (0.25, 0.25, 0.25), with 4 In at 2.87 Å and 6 As at 3.06 Å.", "In the potential, and before any correction for the cell's size, the limiting hop has a resting place on the way, 0.63 eV below the saddle.", "For comparison, r²SCAN+rVV10 by the DFT code puts the limiting saddle 0.84 eV above the same form of the interstitial, with the same correction for the cell's size, where HSE06 has 0.93.", "On the interstitial as r²SCAN+rVV10 had relaxed it, HSE06 found forces of 0.02 eV/Å (rms), so small that the gain from relaxing was only estimated. On the saddle as r²SCAN+rVV10 had relaxed it, HSE06 found forces of 0.06 eV/Å (rms), and took 2 steps, which moved atoms by up to 0.26 Å.", "In the supercell the potential has 0.95 eV for the saddle that limits its own easiest path, and on the same structures, with no atom moved, a second potential, PET-OMat, has 0.83 eV.", "The search follows a limited number of forms and hops, and can miss a lower path. Of 21 candidate hops, 15 were followed to a saddle, and 7 of those proved to be several hops in a row.", "The remaining notes are on the crystal's structure and ground state.", "In r²SCAN+rVV10, a gap as narrow as this crystal's is often half the real one, or less."]}, "run_times": {"this_property": ["HSE06 single point (16 atoms, 16 k-points): 48 s on 16 vCPUs (AMD EPYC).", "HSE06 single point, 12 runs (65 atoms, 4 k-points, charged cell): 58 to 88 s each on 32 vCPUs (AMD EPYC), summing to 14 min.", "r²SCAN+rVV10 single point (16 atoms, 16 k-points): 13 s on 4 vCPUs (Intel Xeon Platinum 8175M).", "r²SCAN+rVV10 single point, 28 runs (65 atoms, 4 k-points, charged cell): 15 to 32 s each on 16 vCPUs (AMD EPYC), summing to 9.9 min.", "The learned potential PET-MAD, relaxations and nudged elastic bands for an interstitial's hops (65 atoms, at least 15 paths, minima and saddles relaxed again with 257 atoms): 31 min on 16 vCPUs (AMD EPYC).", "The learned potential PET-MAD, finite-difference Hessian to precondition DFT's steps, 8 runs (65 atoms): 50 to 72 s each on 4 vCPUs (AMD EPYC), summing to 8.3 min.", "HSE06 single point, 6 runs (65 atoms, 4 k-points, spin-polarised, charged cell): 30 to 47 min each on 32 vCPUs (AMD EPYC), summing to 3.6 h.", "Together these used 135 vCPU-hours."]}}